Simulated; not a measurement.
{"formula": "AgCuSe3", "space_group": "C2/c", "property": "electric field gradients and quadrupole couplings", "method": {"name": "r²SCAN", "program": "dft", "known_error": "In our tests on 74 crystals, 83 quadrupole couplings of various elements lay typically 10% from the measured ones, and within 25% four times in five, though small ones can be far off."}, "notes": ["The gradients are for atoms at rest. Vzz is the tensor's principal value of largest size. A coupling is the size of eQVzz/h, for the isotope's tabulated quadrupole moment Q (Stone, IAEA, INDC(NDS)-0833, 2021). A site's number counts its element's sites in the structure's order."], "caution": "Some of these results are doubtful; see the notes after them.", "values": {"sites": {"Ag1": {"Vzz_1e21_V_per_m2": 2.33, "asymmetry": 0.9}, "Ag2": {"Vzz_1e21_V_per_m2": 9.92, "asymmetry": 0.44}, "Cu": {"Vzz_1e21_V_per_m2": -2.81, "asymmetry": 0.72, "Vzz_axis": "towards a neighbouring Se", "isotope": "63Cu", "quadrupole_coupling_size_MHz": 14.9, "highest_NQR_line_MHz": 8.09}, "Se1": {"Vzz_1e21_V_per_m2": 41.5, "asymmetry": 0.15}, "Se2": {"Vzz_1e21_V_per_m2": 42.7, "asymmetry": 0.61}, "Se3": {"Vzz_1e21_V_per_m2": 40.1, "asymmetry": 0.32}}}, "structure": {"cell": {"a": 8.521, "b": 14.604, "c": 8.411, "beta": 120.08}, "sites": [["Ag", "4e", 0, -0.0064, 0.25], ["Ag", "4e", 0, 0.6455, 0.25], ["Cu", "8f", 0.1599, 0.3454, 0.3977], ["Se", "8f", 0.0345, 0.1208, 0.5081], ["Se", "8f", 0.0724, 0.275, 0.0677], ["Se", "8f", 0.1319, 0.4985, 0.9882]], "relaxed_in": "r²SCAN", "starting_structure": "a calculated one from the Alexandria database"}, "ground_state": {"method": "r²SCAN", "program": "dft", "energy_above_hull_meV_per_atom": 112, "magnetic_order": "none"}, "notes_on_the_results": {"notes": ["By Löwdin's projections, Cu's d orbitals hold 9.72 electrons, and dxy + dx²−y² − (dxz + dyz)/2 − dz² is +0.12, with z along the axis of Vzz. These counts move charge from anions to cations, so they compare only between sites with like neighbours, and to about 0.03 electron. A positive imbalance makes Vzz more positive, but uneven p orbitals, which aren't counted, often outweigh it.", "At Ag1, Ag2, Se1, Se2 and Se3, a coarser mesh of k-points may change the gradient by up to a quarter, or by 0.04 × 10²¹ V/m² where it is small.", "Where the asymmetry is near 1, Vzz's sign and axis say little."]}, "run_times": {"this_property": ["r²SCAN single point with electric field gradients, 2 runs (20 atoms): 18 s (192 k-points) and 51 s (8×8×8 k-mesh) on 16 vCPUs (AMD EPYC).", "r²SCAN single point (20 atoms, 192 k-points): 32 s on 16 vCPUs (AMD EPYC).", "Together these used 27 vCPU-minutes."]}}